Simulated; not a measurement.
{"formula": "La4N2Te2S", "space_group": "C2/m", "property": "lattice thermal conductivity", "of": {"temperature_K": 600}, "method": {"name": "the phonons' Boltzmann equation with three-phonon, four-phonon and isotope scattering, and wave-like tunnelling between branches, on forces from r²SCAN+rVV10", "program": "The DFT code, phono3py 4.13 and FourPhonon 1.3, with our own scripts for the force constants", "known_error": "In our test of r²SCAN near 300 K on 44 crystals that are bonded in three dimensions, it lay typically 13% above single crystals' measured values and 50% above polycrystals', and one in ten was off by a factor of 2."}, "notes": ["The crystal is taken as perfectly ordered, and any mixing of its elements on one kind of site, as in a solid solution, would usually lower the conductivity, and greatly if their masses differ widely.", "The conductivity is a mean over directions, for the perfect lattice as it is at 0 K, whether or not that survives to this temperature.", "The force constants were fitted to the forces in 158 randomly displaced supercells, with Born charges found by perturbation theory with r²SCAN.", "The strongest bonds set the cubic forces' share, which says little of a loosely held atom.", "The carriers' medians are weighted by the heat that each mode carries, and that of the free path needn't be the product of the other two. These medians follow whichever modes still carry the heat, so more scattering can raise them.", "The carriers' speed along a direction is only its part that way, and the figures that name no direction are of the mean.", "Branches are counted from the lowest at each wavevector.", "The phonons' mesh has 1,350 wavevectors, and a listed mode's share of the heat is that of all its equivalent wavevectors together. The modes nearest Γ also stand for the longer waves that the mesh misses, so their shares, and those of the lowest frequencies, depend on the mesh.", "Tunnelling between branches is in the conductivity, and is left out of the shares of the heat and of the medians.", "An element's sites are numbered in the order in which the structure lists them.", "Wavevectors q are in the reciprocal axes of the conventional cell.", "The values leave out spin–orbit coupling.", "The remaining notes are on the crystal's structure and ground state.", "Without spin–orbit coupling, a narrow gap in r²SCAN+rVV10 of a compound of Sb, Te, Hg or Tl can be too wide as well as too narrow."], "values": {"conductivity_W_per_m_K": 1.8, "conductivity_by_axis_W_per_m_K": {"a": 1.4, "b": 2.7, "c": 1.2}, "principal_conductivities_W_per_m_K": [1.2, 1.5, 2.7], "isotopically_pure_conductivity_W_per_m_K": 1.8, "conductivity_in_100_nm_grains_W_per_m_K": 1.5, "conductivity_by_axis_within_one_100_nm_grain_W_per_m_K": {"a": 1.2, "b": 2.3, "c": 0.95}, "frequency_below_which_heat_is_carried_in_100_nm_grains_cm-1": {"50%": 63, "90%": 372}, "percent_of_heat_by_the_lowest_three_branches_in_100_nm_grains": 58, "lattice_thermal_diffusivity_mm2_per_s": 1.2, "isochoric_heat_capacity_MJ_per_m3_K": 1.53, "heat_carriers": {"median_free_path_nm": 8.5, "median_speed_km_per_s": 2.0, "median_lifetime_ps": 5.0, "percent_of_heat_capacity_that_carries_half_the_heat": 3.1}, "heat_carriers_along_the_best_direction": {"median_speed_km_per_s": 1.5, "median_lifetime_ps": 4.5, "percent_of_heat_capacity_that_carries_half_the_heat": 3.1}, "heat_carriers_along_the_worst_direction": {"median_speed_km_per_s": 1.4, "median_lifetime_ps": 6.7, "percent_of_heat_capacity_that_carries_half_the_heat": 0.66}, "frequency_below_which_heat_is_carried_cm-1": {"50%": 55, "90%": 334}, "percent_of_heat_by_frequency_cm-1": {"0 to 50": 45, "50 to 100": 34, "100 to 150": 8, "150 to 200": 1, "200 to 250": 1, "250 to 300": 0, "300 to 350": 1, "350 to 400": 3, "400 to 450": 1, "450 to 500": 3, "over 500": 3}, "percent_of_heat_by_branch": {"1": 17, "2": 25, "3": 23, "4": 4, "5": 3, "6": 3, "7 to 27": 27}, "modes_that_carry_the_most_heat": [{"branch": 3, "at": "q = (0, 1/15, 0)", "equivalent_wavevectors": 2, "frequency_cm-1": 22, "speed_km_per_s": 4.2, "lifetime_ps": 40, "percent_of_heat": 2.4}, {"branch": 3, "at": "q = (0, 0, 1/9)", "equivalent_wavevectors": 2, "frequency_cm-1": 21, "speed_km_per_s": 4.0, "lifetime_ps": 30, "percent_of_heat": 1.4}, {"branch": 2, "at": "q = (1/5, 0, −1/9)", "equivalent_wavevectors": 2, "frequency_cm-1": 13, "speed_km_per_s": 2.4, "lifetime_ps": 86, "percent_of_heat": 1.4}, {"branch": 2, "at": "q = (1/5, 1/15, 0)", "equivalent_wavevectors": 4, "frequency_cm-1": 16, "speed_km_per_s": 2.3, "lifetime_ps": 45, "percent_of_heat": 1.2}, {"branch": 3, "at": "q = (1/5, 1/15, 0)", "equivalent_wavevectors": 4, "frequency_cm-1": 29, "speed_km_per_s": 4.1, "lifetime_ps": 13, "percent_of_heat": 1.1}, {"branch": 1, "at": "q = (0, 1/15, 1/9)", "equivalent_wavevectors": 4, "frequency_cm-1": 16, "speed_km_per_s": 2.2, "lifetime_ps": 40, "percent_of_heat": 1.0}, {"branch": 3, "at": "q = (1/5, 1/15, −1/9)", "equivalent_wavevectors": 4, "frequency_cm-1": 32, "speed_km_per_s": 4.0, "lifetime_ps": 12, "percent_of_heat": 1.0}, {"branch": 3, "at": "q = (1/5, 0, 0)", "equivalent_wavevectors": 2, "frequency_cm-1": 17, "speed_km_per_s": 3.8, "lifetime_ps": 26, "percent_of_heat": 0.9}], "heat_capacity_weighted_anharmonic_linewidth_percent_of_frequency": 3.3, "cubic_forces_at_classical_thermal_displacements_percent_of_harmonic": 21, "four_phonon_percent_of_heat_carrying_phonons_scattering": 12, "tunnelling_percent_of_conductivity": 9}, "structure": {"cell": {"a": 15.764, "b": 4.182, "c": 7.666, "beta": 109.65}, "sites": [["La", "4i", 0.21, 0, 0.1558], ["La", "4i", 0.4636, 0, 0.2346], ["N", "4i", 0.3281, 0, 0.0208], ["Te", "4i", 0.1319, 0, 0.5364], ["S", "2a", 0, 0, 0]], "relaxed_in": "r²SCAN+rVV10", "starting_structure": "a calculated one from the Alexandria database"}, "ground_state": {"method": "r²SCAN+rVV10", "program": "dft", "energy_above_hull_meV_per_atom": 0, "magnetic_order": "none"}, "notes_on_the_results": {"notes": ["The direction of the lowest principal value lies 9° from c.", "The conductivity would be 17% higher without four-phonon scattering, and 3% lower in the relaxation-time approximation.", "Our own correction for the longest sound waves, which phono3py's mesh samples poorly, gives 7% of the conductivity.", "The grains' walls are taken to scatter every phonon. The conductivity in grains includes 0.15 W/(m K) of tunnelling, which was calculated again with the walls' scattering added to the modes' widths. The values by axis within one grain include tunnelling.", "Tunnelling isn't calculated again for the mean values without four-phonon scattering and with one isotope of each element, but is held at 0.15 W/(m K).", "By the fitted force constants, the lowest optical mode at Γ is 70 cm⁻¹, moving the atoms mostly along b, with 94% of its kinetic energy on Te; and the lowest mode of the waves that double the cell, at q = (0, 0, 1/2), is 33 cm⁻¹, moving the atoms mostly along b, with 81% of its kinetic energy on La (49% on La1 and 32% on La2) and 10% on Te. Under 40 cm⁻¹ the fit can be off by tens of cm⁻¹, and can hide a weak instability. A mode can be low because its atoms are heavy, so these shares needn't show which atom is held most loosely.", "A separate calculation of its harmonic spectrum, by frozen waves, found no imaginary mode at its own wavevectors."]}, "run_times": {"this_property": ["Drawing of randomly displaced supercells: 2 s on 4 vCPUs (AMD EPYC).", "r²SCAN+rVV10 single point, 126 runs: from 8 s (36 atoms, 6 k-points) to 30 s (45 atoms, 12 k-points) on 16 vCPUs (AMD EPYC), summing to 29 min.", "r²SCAN+rVV10 single point, 36 runs (27 atoms): from 18 s to 24 s (both of those: 2×2×2 k-mesh) on 4 vCPUs (AMD EPYC), summing to 13 min.", "r²SCAN DFPT permittivity and Born charges with their ground state (9 atoms, 96 k-points, further k-points of its own for the field's response): 45 s on 16 vCPUs (AMD EPYC).", "phono3py and FourPhonon, phonon Boltzmann transport with three-phonon scattering and randomly sampled four-phonon processes, after a fit of force constants to given forces (9 atoms, 1,350 three-phonon q-points): 7.3 min on 16 vCPUs (AMD EPYC).", "Together these used 11 vCPU-hours."]}}